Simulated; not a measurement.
{"formula": "LaMgGeF", "space_group": "P4/nmm", "property": "orbital make-up of the electronic states", "method": {"name": "r²SCAN, with Löwdin's projections of the states", "program": "our DFT code", "known_error": "In our tests on 61 crystals, our DFT code and VASP agreed within 0.05 eV on a centre and 1 point on a share nine times in ten, but another choice of orbitals often changes a share by 10 to 60% of itself, and typically moves a centre by 0.1 eV, or by 0.3 for an early metal's d and 0.7 for a metal's p."}, "notes": ["Our DFT code projects the states on free atoms' orbitals, made orthogonal by Löwdin's method, and our own script averages over energy, so counts and shares are approximate.", "A shell's centre is the mean energy of the middle 80% of its filled states, over all its element's atoms, and its marks are the means around their 10% and 90% points. Its count includes its share of the bonds, so a formally empty shell has one too.", "What a shell has below the lowest energy that is counted, as in the 2s bands of N, O and F, is left out, so its count can be short.", "Energies are from the valence-band top, and states are counted down to −12 eV, or −17 for Ge 4s. A shell may have gaps between its marks, so its centre is a mean and needn't be a level. Weight in a distant band can pull a mark far out, and the centre too.", "The shares of the highest filled and the lowest empty state are means over any states that are degenerate with them. Those within 0.3 eV can differ, since a flatter band nearby can outweigh that state.", "The rest of the states lies in shells that aren't named, such as most elements' outer s, or in no orbital, as between the atoms. Most metals' empty p shells aren't projected on, so their neighbours' counts and shares take in part of that weight.", "The d shell of La is wide enough to take in part of the neighbours' states, so its weight in the filled states can be too high.", "The f shell of La is empty in the free atom, so its count is mixed in from other states, and its weight in the filled states depends much on the projection.", "r²SCAN puts the empty f levels of La too low, so their share of the lowest empty states can be too high."], "caution": "The crystal's structure or ground state is in some doubt; see the notes after the results.", "values": {"filled_shells": {"La 5d": {"electrons_per_atom": 1.6, "centre_eV": -3.7, "lower_mark_eV": -8.2, "upper_mark_eV": -0.8}, "La 4f": {"electrons_per_atom": 0.2, "centre_eV": -2.6, "lower_mark_eV": -7.5, "upper_mark_eV": -0.6}, "Ge 4s": {"electrons_per_atom": 1.5, "centre_eV": -8.28, "lower_mark_eV": -9.0, "upper_mark_eV": -5.5}, "Ge 4p": {"electrons_per_atom": 3.8, "centre_eV": -1.92, "lower_mark_eV": -3.6, "upper_mark_eV": -0.8}, "F 2p": {"electrons_per_atom": 5.5, "centre_eV": -7.4, "lower_mark_eV": -7.9, "upper_mark_eV": -6.9}}, "shares_within_0.3_eV_of_the_valence_band_top_percent": {"Ge 4p": 67, "La 5d": 19, "La 4f": 8, "F 2p": 1, "the rest": 3}, "shares_within_0.3_eV_of_the_conduction_band_bottom_percent": {"La 5d": 62, "La 4f": 16, "Ge 4p": 4, "the rest": 18}, "shares_of_the_highest_filled_state_percent": {"Ge 4p": 69, "La 5d": 18, "La 4f": 8, "F 2p": 2, "the rest": 3}, "shares_of_the_lowest_empty_state_percent": {"La 5d": 68, "La 4f": 13, "the rest": 18}}, "structure": {"origin_choice": 2, "cell": {"a": 4.201, "c": 9.117}, "sites": [["La", "2c", 0.25, 0.25, 0.3327], ["Mg", "2a", 0.75, 0.25, 0], ["Ge", "2c", 0.25, 0.25, 0.8087], ["F", "2b", 0.75, 0.25, 0.5]], "relaxed_in": "r²SCAN", "starting_structure": "a calculated one from the Alexandria database"}, "ground_state": {"method": "r²SCAN", "program": "our DFT code", "energy_above_hull_meV_per_atom": 4, "magnetic_order": "none"}, "notes_on_the_results": {"notes": ["The remaining notes are on the crystal's structure and ground state.", "In r²SCAN, a gap as narrow as this crystal's is often half the real one, or less."]}, "run_times": {"this_property": ["Our DFT code, r²SCAN single point with density of states (8 atoms, 196 k-points, 1,014-point k-mesh for the density of states): 9 s on 16 vCPUs (AMD EPYC)."]}}